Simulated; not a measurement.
{"formula": "KPbMoF6", "space_group": "P-31c", "property": "relaxed structure and formation energy", "method": {"name": "r²SCAN+U (U = 2.7 eV on Mo)", "program": "dft", "known_error": "On oxides and halides with a U in our tests, it missed measured formation enthalpies by 0.03 eV per atom and volumes by 1% on average. Its competing phases and elements may have used any of our builds. Put on one zero, their energies agreed within 0.13 meV per atom in nine of ten, but about one magnetic run in fifty ended in another state."}, "notes": ["The values with spin–orbit coupling rest on a further run, with no atom moved and the spins started along c. All the others leave it out. In our tests on four compounds of Pb, formation energies lay 0.12 eV per atom below measured enthalpies on average without the coupling, and 0.03 below with it.", "The hull is built from a list of measured and predicted phases of these elements, in the same method. Most of those were relaxed by a learned potential and then loosely by DFT, which in a few left the potential's cell as it was.", "The energies of the metals with a U, and of O₂, F₂ and Cl₂, each have a shift that is fitted to measured formation enthalpies.", "In our tests on fluorides of Cr and Co, the method favoured the metal's higher valence by about 0.2 eV per metal atom, which bears on the energy above the hull.", "The formation energy is relative to bcc K, fcc Pb, Mo's fitted energy and F₂'s fitted energy.", "Our list of phases has no other structure of this formula, so none was compared.", "The gap in r²SCAN+U may be too narrow, but a U on Mo or W can also open a gap in a crystal that is really a metal.", "r²SCAN+U can choose the wrong magnetic order, or give one to a crystal that really has none."], "caution": "Some of these results are doubtful; see the notes after them.", "values": {"formation_energy_eV_per_atom": -2.764, "energy_above_hull_meV_per_atom": 41, "band_gap_eV": 3.54, "gap_is_direct": false, "least_direct_gap_eV": 3.61, "density_g_per_cm3": 4.65, "volume_Å3_per_atom": 18.09, "magnetic_order": "ferromagnetic", "kind_of_order_is_decided_in_this_method": false, "net_moment_μB_per_formula_unit": 3.0, "formation_energy_with_spin_orbit_eV_per_atom": -2.721, "band_gap_with_spin_orbit_eV": 3.06, "dimensions_of_bonding": 3, "is_polar": false, "nearest_neighbours_Å": {"Mo–F": 2.07, "Pb–F": 2.47, "K–F": 2.64}, "neighbours": {"K": "6 F at 2.64 Å [KF₆ octahedron, angles 83 to 97°]", "Pb": "6 F at 2.47 Å", "Mo": "6 F at 2.07 Å [MoF₆ octahedron, angles 83 to 95°]", "F": "1 Mo at 2.07 Å, 1 Pb at 2.47 Å and 1 K at 2.64 Å"}, "shortest_distances_of_other_pairs_Å": {"Pb–Mo": 3.6}, "lowest_mixture_of_other_formulas": [{"formula": "KMoF4", "space_group": "Cmcm", "share_of_atoms": 0.667, "formation_energy_eV_per_atom": -2.921, "structure_is_from": "our own calculations"}, {"formula": "PbF2", "space_group": "Fm-3m", "share_of_atoms": 0.333, "formation_energy_eV_per_atom": -2.571, "structure_is_from": "the Materials Project"}], "energy_above_that_mixture_meV_per_atom": 41}, "structure": {"cell": {"a": 6.24, "c": 9.659}, "sites": [["K", "2b", 0, 0, 0], ["Pb", "2c", "1/3", "2/3", 0.25], ["Mo", "2d", "2/3", "1/3", 0.25], ["F", "12i", 0.0467, 0.3874, 0.6376]], "relaxed_in": "r²SCAN+U (U = 2.7 eV on Mo)", "before_relaxation": {"source": "a calculated one from the Alexandria database", "space_group": "P-31c", "cell": {"a": 6.291, "c": 10.141}, "sites": [["K", "2b", 0, 0, 0], ["Pb", "2c", "1/3", "2/3", 0.25], ["Mo", "2d", "2/3", "1/3", 0.25], ["F", "12i", 0.0442, 0.386, 0.6398]]}}, "notes_on_the_results": {"notes": ["DFT reaches this structure both by itself and after a learned potential has taken the relaxation's first steps. No distortion of lower symmetry was looked for, except any that an order of spins or orbitals brings, so the crystal may be unstable against one.", "The lowest orders that were compared lie within 1 meV per magnetic atom of each other, so in this method the crystal would order only below about 10 K, if at all, unless other pairs of spins couple more strongly.", "Through its 6 F, Pb shares edges with 3 Mo. Through its 6 F, Mo shares edges with 3 Pb. That count leaves out K.", "The magnetic order is undecided, since the lowest states are too close to rank with confidence.", "Occupations of the d shells' natural orbitals, out of 1 for each spin, with U = 2.7 eV on Mo: Mo, majority 0.99 × 2, 0.98, 0.23 × 2 and minority 0.20 × 2, 0.09 × 2, 0.08.", "The band gap is indirect, from a point near k = (0.29, 0.24, 0.33) to Γ. Both edges of the gap belong to the majority spin. The least direct gap within one spin lies at Γ. Here k is in the reciprocal axes of the conventional cell."]}, "run_times": {"relaxation_and_ground_state": ["The learned potential PET-MAD, first guess at the structure, which DFT may not use (18 atoms): 22 s on 4 vCPUs (Intel Xeon).", "r²SCAN+U single point, 5 runs (18 atoms, spin-polarised): from 8 s (4×4×4 k-mesh) to 16 s (48 k-points, light settings) on 4 vCPUs, summing to 53 s.", "r²SCAN+U single point, 6 runs (spin-polarised): from 14 s to 34 s (both of those: 36 atoms, 32 k-points, light settings) on 16 vCPUs (Intel Xeon), summing to 2.0 min.", "r²SCAN+U relaxation, 3 runs (18 atoms, spin-polarised): from 10 s (48 k-points, 2 steps) to 33 s (4×4×4 k-mesh, 11 steps) on 16 vCPUs, summing to 53 s.", "r²SCAN+U single point (18 atoms, 48 k-points, light settings): 17 s on 4 vCPUs (Intel Xeon).", "r²SCAN+U single point with band energies, 3 runs (18 atoms, spin-polarised): from 11 s (32 k-points, bands at 16 k-points) to 18 s (144 k-points, bands at 27 k-points) on 16 vCPUs, summing to 41 s.", "r²SCAN+U+SOC single point with band energies, 2 runs (18 atoms, 32 k-points): 28 s (with a search for the band edges over many further k-points) and 29 s (bands at 16 k-points) on 16 vCPUs (Intel Xeon).", "Together these used 79 vCPU-minutes."]}}